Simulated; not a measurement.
{"formula": "Ca3SbBO3", "space_group": "P6_3/mmc", "property": "point defect", "of": {"defect": "Tm on Ca's site", "site": ["Ca", "2b", 0, 0, 0.25]}, "method": {"name": "HSE06 supercell at one k-point, with the atoms held where r²SCAN left them after a search in PBEsol, and corrected for its size, with the 4f electrons of Tm held in the core, as many as Tm³⁺ has", "program": "VASP 6.6.1, with our DFT code for the band gap and the permittivities, and pydefect 0.10.1 for the correction", "known_error": "This sort of defect wasn't checked systematically, but donors' levels deeper than 0.1 eV were 0.3 eV from measured ones on average, and anion vacancies' 0.5 eV; any level at which the 4f shell of Tm gains or loses an electron is missing, and so is any charge that needs one."}, "notes": ["Charges from +1 to −1 were calculated, in a supercell of 64 atoms whose images lie 10.3 Å apart. There, at one mean-value k-point, away from Γ, VASP relaxed eleven defect structures with PBEsol, and then, with r²SCAN, the best at each charge that the defect held. A relaxation stops, often at its first step in the second functional, once it is predicted to gain under 4 meV more in the first or 8 meV in the second, and that gain is counted. One that runs out of steps may have up to 50 meV left. The size correction (after Kumagai and Oba) uses a static permittivity of 10.0 to 13.8 by axis. Of two sites it is on the one that is lowest at a charge of +1, by 0.00 eV in PBEsol. Its other charges were started only there, and on another site its levels may differ.", "Only the nearest neighbours are listed, so longer bonds may be left out.", "The remaining notes are on the crystal's structure and ground state.", "The gap in r²SCAN is typically 20 to 30% too narrow, by our tests.", "With spin–orbit coupling a gap in r²SCAN is usually too narrow, so it needn't be nearer the real one than the gap without."], "caution": "Some of these results are doubtful; see the notes after them.", "values": {"host_band_gap_eV": 2.89, "stable_charges": [1, 0], "further_charges_may_be_stable": true, "transition_levels": [{"charges": "+1/0", "above_valence_band_eV": null, "below_conduction_band_eV": null}]}, "structure": {"cell": {"a": 5.132, "c": 12.781}, "sites": [["Ca", "2b", 0, 0, 0.25], ["Ca", "4f", "1/3", "2/3", 0.6135], ["Sb", "2a", 0, 0, 0], ["B", "2c", "1/3", "2/3", 0.25], ["O", "6h", 0.4879, 0.9758, 0.25]], "relaxed_in": "r²SCAN", "starting_structure": "a calculated one, made by putting other elements into a structure from the Materials Project or the Crystallography Open Database and relaxing it with the learned potential PET-OMat"}, "ground_state": {"method": "r²SCAN", "program": "our DFT code", "energy_above_hull_meV_per_atom": 0, "magnetic_order": "none"}, "notes_on_the_results": {"notes": ["VASP then ran HSE06 on three of the defect's structures and on the perfect cell, with the atoms held. Those are the states that were stable in r²SCAN or might become so, and the hybrid hasn't tested any other charge. The valence-band top is the perfect cell's highest level, moved by r²SCAN's step from its k-point to the true top, and the gap of 2.9 eV is HSE06's by our DFT code. These values leave out spin–orbit coupling, which narrows the ground state's gap by 0.16 eV.", "As the Fermi level rises through the gap, the defect's charge goes from +1 to 0. (+1/0) isn't settled: at a charge of 0, the study in r²SCAN, with self-interaction taken out, traps its electron, and the hybrid binds it less than that study does, and by under 0.6 eV if at all, on a structure from that study. It isn't known whether the defect can turn negative.", "Counting from the valence-band top, the study from r²SCAN's energies, in the same gap, has (+1/0) at 2.54 eV. That study's energy at a charge of 0 isn't plain r²SCAN's, whose self-interaction tends to spread a carrier. The trapped electron's energy is taken from its orbital, as calculated in the same structure without that carrier.", "At a charge of +1, it has 6 O at 2.46 to 2.50 Å, 3 B at 2.92 Å and 2 Sb at 3.12 Å, where Ca had 6 O at 2.57 Å, 3 B at 2.96 Å and 2 Sb at 3.20 Å.", "With self-interaction taken out, the study in r²SCAN traps an electron 0.36 eV from the conduction-band bottom, at a charge of 0. Methods can differ by half an eV or more on such a carrier, even on one structure.", "The 4f electrons of Tm are held in the core, so any band edge, level or trapping that they would bring is left out. At a charge of −1 the extra electrons spread widely from each of the search's usual starting structures that settled in PBEsol, whose conduction band lies too low. So four distorted starting structures were relaxed again at a k-point where that band lies 0.20 eV higher. None gave a settled structure with those electrons localised in the gap. A DX centre isn't ruled out.", "These further numbers aren't settled. A state at a charge of 0 isn't counted, since a carrier is bound less than in r²SCAN with its self-interaction taken out. If it is counted, then by HSE06's own states, at +1 and 0, (+1/0) lies 0.04 eV below the conduction-band bottom.", "No starting structure put a second electron into the first one's distortion, so a state with two may lie lower than any here, which would deepen its level or add one.", "HSE06 often makes so wide a gap too narrow, by a few tenths of an eV or, in the widest, by over 2 eV, so levels may lie further from one edge or both than is given, and one just inside the true gap may be missed."]}, "run_times": {"this_property": ["Our DFT code, r²SCAN single point (16 atoms, 50 k-points): 10 s on 4 vCPUs (Intel Xeon).", "Our DFT code, HSE06 single point with band energies (16 atoms, 50 k-points, bands at 1 k-point): 49 s on 16 vCPUs (Intel Xeon).", "Our DFT code, r²SCAN single point with band energies (16 atoms, 108 k-points, bands at 4 k-points): 16 s on 4 vCPUs (Intel Xeon).", "Our DFT code, r²SCAN DFPT Γ-point phonons, permittivity and Born charges with their ground state (16 atoms, 81 k-points, further k-points of its own for the field's response): 46 s on 16 vCPUs (AMD EPYC).", "pydefect, finite-size charge corrections, 17 runs: 2 to 6 s each on 4 vCPUs (Intel Xeon), summing to 44 s.", "Its runs, timed or not, include those on the perfect crystal, and the semilocal search for the defect's structures."]}}